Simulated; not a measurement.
{"formula": "Y3Cu2In", "space_group": "P4/mmm", "property": "electric field gradients and quadrupole couplings", "method": {"name": "r²SCAN", "program": "dft", "known_error": "In our tests on 74 crystals, 83 quadrupole couplings of various elements lay typically 10% from the measured ones, and within 25% four times in five, though small ones can be far off."}, "notes": ["The gradients are for atoms at rest. Vzz is the tensor's principal value of largest size. A coupling is the size of eQVzz/h, for the isotope's tabulated quadrupole moment Q (Stone, IAEA, INDC(NDS)-0833, 2021). A site's number counts its element's sites in the structure's order.", "Spin–orbit coupling is left out, which can move the gradients at and beside In. In our tests it moved some heavy elements' by next to nothing, and Bi's in Bi₂Se₃ by over half."], "caution": "Some of these results are doubtful; see the notes after them.", "values": {"sites": {"Y1": {"Vzz_1e21_V_per_m2": -0.92, "asymmetry": 0.0}, "Y2": {"Vzz_1e21_V_per_m2": -0.21, "asymmetry": 0.0}, "Cu": {"Vzz_1e21_V_per_m2": 0.91, "asymmetry": 0.0, "Vzz_axis": "along c", "isotope": "63Cu", "quadrupole_coupling_size_MHz": 4.82, "highest_NQR_line_MHz": 2.41}, "In": {"Vzz_1e21_V_per_m2": -8.07, "asymmetry": 0.0, "isotope": "115In", "quadrupole_coupling_size_MHz": 151, "highest_NQR_line_MHz": 25.1}}}, "structure": {"cell": {"a": 3.505, "c": 11.089}, "sites": [["Y", "1a", 0, 0, 0], ["Y", "2g", 0, 0, 0.308], ["Cu", "2h", 0.5, 0.5, 0.1561], ["In", "1d", 0.5, 0.5, 0.5]], "relaxed_in": "r²SCAN", "starting_structure": "a calculated one from the Alexandria database"}, "ground_state": {"method": "r²SCAN", "program": "dft", "energy_above_hull_meV_per_atom": 43, "magnetic_order": "none"}, "notes_on_the_results": {"notes": ["At Cu, a coarser mesh of k-points changes the gradient by 5%.", "By Löwdin's projections, Cu's d orbitals hold 9.70 electrons, and dxy + dx²−y² − (dxz + dyz)/2 − dz² is −0.01, with z along the axis of Vzz. These counts move charge from anions to cations, so they compare only between sites with like neighbours, and to about 0.03 electron. A positive imbalance makes Vzz more positive, but uneven p orbitals, which aren't counted, often outweigh it.", "At Y1, Y2 and In, a coarser mesh of k-points may change the gradient by up to a quarter, or by 0.04 × 10²¹ V/m² where it is small."]}, "run_times": {"this_property": ["r²SCAN single point with electric field gradients (6 atoms, 2,890 k-points): 11 s on 16 vCPUs (AMD EPYC).", "r²SCAN single point with electric field gradients (6 atoms, 1,296 k-points): 22 s on 4 vCPUs (AMD EPYC).", "r²SCAN single point (6 atoms, 588 k-points): 16 s on 4 vCPUs (AMD EPYC).", "Together these used 5.5 vCPU-minutes."]}}